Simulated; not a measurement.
{"formula": "SrLaAg2", "space_group": "P4/mmm", "property": "orbital make-up of the electronic states", "method": {"name": "r²SCAN, with Löwdin's projections of the states", "program": "our DFT code", "known_error": "In our tests on 61 crystals, our DFT code and VASP agreed within 0.05 eV on a centre and 1 point on a share nine times in ten, but another choice of orbitals often changes a share by 10 to 60% of itself, and typically moves a centre by 0.1 eV, or by 0.3 for an early metal's d and 0.7 for a metal's p."}, "notes": ["Our DFT code projects the states on free atoms' orbitals, made orthogonal by Löwdin's method, and our own script averages over energy, so counts and shares are approximate.", "A shell's centre is the mean energy of the middle 80% of its filled states, over all its element's atoms, and its marks are the means around their 10% and 90% points. Its count includes its share of the bonds, so a formally empty shell has one too.", "Energies are from the Fermi level, and states are counted down to −12 eV, or −17 for La 5d. A shell may have gaps between its marks, so its centre is a mean and needn't be a level. Weight in a distant band can pull a mark far out, and the centre too.", "Densities of states are of both spins, and are converged to about 5%, except beside narrow peaks and in dips. Those at the Fermi level are averaged over about 0.1 eV, so beside a steep edge they take in its tail.", "The rest of the states lies in shells that aren't named, such as most elements' outer s, or in no orbital, as between the atoms. Most metals' empty p shells aren't projected on, so their neighbours' counts and shares take in part of that weight.", "The empty d shell of Sr is projected on for the shares, and not for the counts.", "The d shells of Sr and La are wide enough to take in part of the neighbours' states, so their weight in the filled states and at the Fermi level can be too high.", "The f shell of La is empty in the free atom, so its count is mixed in from other states, and its weight in the filled states and at the Fermi level depends much on the projection."], "caution": "The crystal's structure or ground state is in some doubt; see the notes after the results.", "structure": {"cell": {"a": 3.852, "c": 7.781}, "sites": [["Sr", "1a", 0, 0, 0], ["La", "1b", 0, 0, 0.5], ["Ag", "2h", 0.5, 0.5, 0.2752]], "relaxed_in": "r²SCAN", "starting_structure": "a calculated one from the Alexandria database"}, "values": {"filled_shells": {"La 5d": {"electrons_per_atom": 2.5, "centre_eV": -1.71, "lower_mark_eV": -5.0, "upper_mark_eV": -0.2}, "La 4f": {"electrons_per_atom": 0.1, "centre_eV": -1.75, "lower_mark_eV": -5.1, "upper_mark_eV": -0.1}, "Ag 4d": {"electrons_per_atom": 9.8, "centre_eV": -5.0, "lower_mark_eV": -5.3, "upper_mark_eV": -4.7}}, "states_at_the_fermi_level_per_eV_per_atom": 0.77, "mean_states_per_eV_per_atom_in_ranges_from_the_fermi_level": {"−1.5 to 0 eV": 0.49, "−0.3 to 0 eV": 0.74, "0 to 0.3 eV": 0.7, "0 to 1.5 eV": 0.9}, "shares_at_the_fermi_level_percent": {"La 5d": 39, "Sr 4d": 23, "La 4f": 5, "Ag 4d": 4, "the rest": 29}, "states_at_the_fermi_level_per_eV_per_atom_of_its_element": {"Sr 4d": 0.72, "La 5d": 1.22, "La 4f": 0.14, "Ag 4d": 0.059}}, "ground_state": {"method": "r²SCAN", "program": "our DFT code", "energy_above_hull_meV_per_atom": 21, "magnetic_order": "none"}, "notes_on_the_results": {"notes": ["Within 1.5 eV of the Fermi level the density of states, per eV and atom and averaged over about 0.1 eV, is highest (1.87) at the upper end of that range. Within 1.5 eV of the Fermi level it is lowest (0.14) at the lower end of that range.", "The remaining notes are on the crystal's structure and ground state.", "Learned potentials relaxed some other structures of this formula and put them higher, and DFT didn't calculate them, so one may still be lower."]}, "run_times": {"this_property": ["Our DFT code, r²SCAN single point with density of states, 2 runs (4 atoms, 405 k-points, 2,601-point k-mesh for the density of states): 22 to 23 s each on 4 vCPUs (AMD EPYC).", "Of these, the runs added for the analysis of the shells (methods run: r²SCAN) used 88 vCPU-seconds.", "Of these, the runs added for the analysis of the Fermi level (methods run: r²SCAN) used 92 vCPU-seconds.", "A calculation may also rest on runs that weren't added for it."]}}